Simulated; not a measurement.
{"formula": "C30H30ClNO6S", "space_group": "P1", "property": "band gap", "method": {"name": "HSE06, without phonons or spin–orbit coupling, but for the values that name the coupling", "program": "dft", "known_error": ""}, "notes": ["Coordinates of k are in the reciprocal axes of the conventional cell."], "structure": {"cell": {"a": 7.988, "b": 9.189, "c": 10.115, "alpha": 68.39, "beta": 78.24, "gamma": 84.27}, "sites": [["C", "1a", 0, 0, 0], ["C", "1a", 0.0043, 0.8447, 0.5839], ["C", "1a", 0.035, 0.4766, 0.8915], ["C", "1a", 0.1201, 0.4747, 1.0122], ["C", "1a", 0.1328, 0.8341, 0.2506], ["C", "1a", 0.1396, 0.1402, 0.3772], ["C", "1a", 0.1599, 0.0347, 0.0154], ["C", "1a", 0.2281, 0.9513, 0.138], ["C", "1a", 0.237, 0.2805, 0.3685], ["C", "1a", 0.2564, -0.0003, 0.4454], ["C", "1a", 0.32, 0.2129, 0.5003], ["C", "1a", 0.3251, 0.0506, 0.549], ["C", "1a", 0.3876, 0.2906, 0.5713], ["C", "1a", 0.3945, 0.9605, 0.6701], ["C", "1a", 0.4582, 0.2031, 0.6925], ["C", "1a", 0.46, 0.0374, 0.7432], ["C", "1a", 0.503, 0.8001, 0.9341], ["C", "1a", 0.5205, 0.4329, 0.7254], ["C", "1a", 0.6349, 0.429, 0.1859], ["C", "1a", 0.6721, 0.2746, 0.1965], ["C", "1a", 0.6974, 0.4846, 0.2763], ["C", "1a", 0.7709, 0.1761, 0.2931], ["C", "1a", 0.7983, 0.3879, 0.3729], ["C", "1a", 0.8368, 0.234, 0.3811], ["C", "1a", 0.9039, 0.9736, 0.566], ["C", "1a", 0.9066, 0.8824, 0.1145], ["C", "1a", 0.9353, 0.0852, 0.862], ["C", "1a", 0.9451, 0.6957, 0.7021], ["C", "1a", 0.9618, 0.135, 0.4742], ["C", "1a", 0.9706, 0.8006, 0.2404], ["H", "1a", 0.0863, 0.3838, 0.8499], ["H", "1a", 0.0362, 0.0874, 0.7703], ["H", "1a", 0.071, 0.5711, 0.0491], ["H", "1a", 0.0922, 0.3652, 0.1033], ["H", "1a", 0.123, 0.1439, 0.2717], ["H", "1a", 0.1537, 0.3825, 0.3678], ["H", "1a", 0.2587, 0.4829, 0.9783], ["H", "1a", 0.2349, 0.1252, 0.9279], ["H", "1a", 0.3332, 0.3171, 0.2695], ["H", "1a", 0.3552, 0.9754, 0.145], ["H", "1a", 0.3633, -0.0101, 0.3617], ["H", "1a", 0.3837, 0.417, 0.5334], ["H", "1a", 0.3961, 0.8339, 0.7064], ["H", "1a", 0.3679, 0.7724, 0.9538], ["H", "1a", 0.3894, 0.4809, 0.7251], ["H", "1a", 0.5564, 0.5023, 0.1098], ["H", "1a", 0.5448, 0.7678, 1.0374], ["H", "1a", 0.5804, 0.7365, 0.8695], ["H", "1a", 0.5782, 0.4608, 0.8012], ["H", "1a", 0.5958, 0.4839, 0.6169], ["H", "1a", 0.6635, 0.6027, 0.2731], ["H", "1a", 0.7989, 0.0564, 0.2983], ["H", "1a", 0.7777, 0.9617, 0.6331], ["H", "1a", 0.7818, 0.8552, 0.1046], ["H", "1a", 0.8482, 0.4318, 0.4429], ["H", "1a", 0.8994, 0.2067, 0.8504], ["H", "1a", 0.8968, 0.4659, 0.9246], ["H", "1a", 0.8222, 0.0317, 0.8568], ["H", "1a", 0.8977, 0.7101, 0.3293], ["H", "1a", 0.9715, 0.1918, 0.5507], ["O", "1a", 0.0722, 0.623, 0.7722], ["O", "1a", 0.1183, 0.5945, 0.4899], ["O", "1a", 0.3991, 0.7228, 0.3708], ["O", "1a", 0.5236, 0.2662, 0.7725], ["O", "1a", 0.5259, 0.9644, 0.8661], ["O", "1a", 0.7987, 0.6533, 0.7352], ["N", "1a", 0.1746, 0.8472, 0.5093], ["S", "1a", 0.2159, 0.733, 0.4092], ["Cl", "1a", 0.5917, 0.2053, 0.0837]], "relaxed_in": "r²SCAN+rVV10", "starting_structure": "a measured one from the Crystallography Open Database"}, "values": {"band_gap_eV": 3.66, "gap_type": "indirect, but nearly direct", "valence_top_at": "zone-boundary point k = (0.5, 0, 0)", "conduction_bottom_at": "zone-boundary point k = (0, 0.5, 0.5)", "least_direct_gap_eV": 3.67, "least_direct_gap_at": "zone-boundary point k = (0, 0.5, 0.5)", "band_gap_with_spin_orbit_eV": 3.66}, "ground_state": {"method": "r²SCAN+rVV10", "program": "dft", "energy_above_hull_meV_per_atom": 230, "band_gap_eV": 2.83, "magnetic_order": "none"}, "notes_on_the_results": {"notes": ["Spin–orbit coupling doesn't change the gap in r²SCAN on this structure, and so is taken not to change HSE06's.", "The remaining notes are on the crystal's structure and ground state.", "Its volume ends 5% smaller than in the measured structure from which it began. The calculation leaves out thermal and zero-point expansion."]}, "run_times": {"this_property": ["HSE06 single point with band energies (69 atoms, 18 k-points, bands at 6 k-points): 62 s on 32 vCPUs (Intel Xeon).", "r²SCAN single point, 2 runs (69 atoms): 14 s (18 k-points) and 59 s (60 k-points) on 16 vCPUs (Intel Xeon).", "r²SCAN single point with band energies, 2 runs (69 atoms, 18 k-points): 47 s (bands at 31 k-points) and 1.9 min (bands at 78 k-points) on 16 vCPUs (Intel Xeon).", "r²SCAN+SOC single point with band energies (69 atoms, 18 k-points, with a search for the band edges over many further k-points): 4.8 min on 16 vCPUs (Intel Xeon).", "Together these used 2.8 vCPU-hours.", "Of these, the runs added for a study of the band edges with spin–orbit coupling (methods run: r²SCAN, r²SCAN+SOC) used 2.3 vCPU-hours.", "A calculation may also rest on runs that weren't added for it."]}}